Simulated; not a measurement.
{"formula": "Ba3Ge5", "space_group": "Cmcm", "property": "barrier to an atom's migration", "of": {"atom": "Ge", "mechanism": "vacancy", "path": "the easiest"}, "method": {"name": "r²SCAN in a supercell, on paths from nudged elastic bands in the learned potential PET-MAD", "program": "The DFT code, with UPET 0.3.1 and ASE 3.30 for the paths", "known_error": ""}, "notes": ["The barrier is the least energy, above the lowest form of one isolated vacancy, at which the hops that were found join into an endless path. The energy to make the vacancy, its binding to other defects, and zero-point motion are left out.", "The supercell has 64 atoms and repeats every 13.5 Å, with the crystal's lattice held. The vacancy is neutral, since the crystal is a metal.", "The potential's own figures and the size corrections come from structures that the learned potential PET-MAD relaxed and DFT didn't. The potential was trained on r²SCAN.", "Each energy has its own size correction, for the strain between the defect and its periodic copies, which the potential finds in a cell of 320 atoms.", "An element's sites are numbered in the order in which the structure lists them.", "The search follows a limited number of forms and hops, and can miss a lower path.", "Fixed settings of the search for hops, unless a run says otherwise: BFGS relaxes the defect's forms to 0.015 eV/Å or for 150 steps, whichever comes first. Each hop is first relaxed halfway along, in up to 5 of the roomiest ways past the atoms in between. Only hops that may bear on a barrier, and a few more, get a band, by one of those ways. Another way gets one only if its middle lies below that band's top, so a lower way can be missed. A band starts with 5 to 9 images between its ends, and has springs of 1 eV/Å² and the improved tangent. FIRE moves it to 0.3 eV/Å or for 25 steps, and then, with its top image climbing and looser limits for the others, to 0.04 eV/Å or for 80 steps. A band that passes a resting place is split there. A top image that hasn't settled is then moved on its own, by BFGS. A hop is given up if its ends relax to other places, if over 0.12 eV/Å is left on its top image, or if an atom jumps over 2.2 Å between images. In a larger cell BFGS relaxes each form and saddle to 0.01 eV/Å or for 110 steps, with a saddle kept from moving along its unstable mode, or along its band if none is found. It counts as lost there if its fastest atom's distance to one of its 4 nearest neighbours changes by over 0.3 Å. Any band still running 120 minutes into the search is stopped, and so is any relaxation at 180 minutes.", "Fixed settings of the denser bands in PET-MAD: up to 12 hops that still have no saddle, and may decide the easiest path or the barrier that was asked for, get such bands from two starts, and keep the lower. Those have 7 to 35 images between their ends, whatever number the run has set, and springs of 5 eV/Å². FIRE moves them whole for up to 250 steps, and only then do their top images climb, by BFGS. They are given up 220 minutes into the search, and in this potential the search's other two limits on time are 180 minutes longer than usual.", "Fixed settings of DFT's correction of a hop: it takes up to 10 quasi-Newton steps, which start from the potential's force constants and move no atom over 0.2 Å. They end once the next is predicted to change the energy by under 0.02 eV, or 0.06 after the last that is allowed, and that change is added. A saddle whose first forces reach 0.15 eV/Å (rms) is also tested by a step off it, if any step is left."], "caution": "Some of these results are doubtful; see the notes after them.", "values": {"barrier_eV": 1.98, "path_crosses_the_crystal": "along c", "hops_calculated_in_DFT": [{"between": "Ge2 and Ge2", "length_Å": 3.86, "direction": "in the bc plane", "saddle_above_the_lowest_form_eV": 1.98}, {"between": "Ge1 and Ge3", "length_Å": 4.16, "direction": "in the ab plane", "saddle_above_the_lowest_form_eV": 2.02}], "neighbours_of_the_moving_atom": {"at_the_limiting_saddle": "4 Ba at 3.12 to 3.26 Å and 4 Ge at 3.23 to 3.76 Å", "nearest_other_atom_there": "Ge at 4.48 Å", "nearest_Ba_there_had_they_not_moved": "2.84 to 3.15 Å", "nearest_Ba_when_it_is_on_its_lattice_site": "6 at 3.38 to 3.62 Å"}, "size_correction_in_the_barrier_eV": -0.04, "by_the_learned_potential_alone": {"barrier_eV": 1.79, "energies_along_the_limiting_hop_without_size_correction_eV": [0.23, 0.38, 0.79, 1.5, 1.83, 1.5, 0.81, 0.38, 0.24], "limiting_hop_bows_by_Å": 0.2}}, "structure": {"cell": {"a": 10.362, "b": 8.686, "c": 10.388}, "sites": [["Ba", "4c", 0, 0.1544, 0.25], ["Ba", "8e", 0.2892, 0, 0], ["Ge", "4c", 0, 0.5716, 0.25], ["Ge", "8f", 0, 0.2045, 0.5732], ["Ge", "8g", 0.1785, 0.7843, 0.25]], "relaxed_in": "r²SCAN", "starting_structure": "a calculated one from the Materials Project"}, "ground_state": {"method": "r²SCAN", "program": "dft", "energy_above_hull_meV_per_atom": 13, "magnetic_order": "none"}, "notes_on_the_results": {"notes": ["As the potential relaxes it, without DFT, the vacancy is lowest at Ge1. It is 0.22 eV higher at Ge2 and 0.23 eV higher at Ge3.", "The path also needs 1 other kind of hop, with a lower saddle, which this calculation left to the potential. Only hops between Ge's own sites were tried, though in an alloy a path through another element's may be lower.", "On the potential's vacancy and saddle, r²SCAN found forces of 0.10 eV/Å (rms). Relaxing them in r²SCAN moved atoms by up to 0.10 Å. That took 1 step for the vacancy and 1 step for the saddle.", "Of 17 candidate hops, the potential has a finished band for 8. With no correction for the cell's size, it has the limiting hop's top at 1.83 eV. The lowest hops that this calculation left to the potential are one from Ge1 to Ge3, of 2.61 Å in the ab plane, with its top at 0.47 eV; one from Ge2 to Ge3, of 2.61 Å along ⟨101⟩, at 0.52 eV; one from Ge1 to Ge2, of 2.67 Å in the bc plane, at 0.72 eV. Those with no finished band include one from Ge2 to Ge3, of 5.70 Å, whose roughly relaxed middle lies at 2.73 eV.", "Joining hops into one network in all three directions takes 2.02 eV, by a calculation that rests partly on structures which only the potential relaxed.", "In the supercell the potential has 1.83 eV for the saddle that limits its own easiest path, and on the same structures, with no atom moved, a second potential, PET-OMat, has 1.90 eV."]}, "run_times": {"this_property": ["The learned potential PET-MAD, relaxations and nudged elastic bands for a vacancy's hops, then single points of the smaller cell in PET-OMat (63 atoms, at least 8 paths, minima and saddles relaxed again with 319 atoms): 11 min on 16 vCPUs (AMD EPYC).", "The learned potential PET-MAD, finite-difference Hessian to precondition DFT's steps, 3 runs (63 atoms): 47 to 59 s each on 4 vCPUs (AMD EPYC), summing to 2.7 min.", "r²SCAN single point, 6 runs (63 atoms, 3×3×3 k-mesh): 56 s to 1.9 min each on 16 vCPUs (AMD EPYC), summing to 8.3 min.", "Together these used 5.3 vCPU-hours."]}}